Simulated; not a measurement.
{"formula": "Ta4Zn5", "space_group": "I4/mmm", "property": "electric field gradients and quadrupole couplings", "method": {"name": "r²SCAN", "program": "dft", "known_error": "In our tests on 74 crystals, 83 quadrupole couplings of various elements lay typically 10% from the measured ones, and within 25% four times in five, though small ones can be far off."}, "notes": ["The gradients are for atoms at rest. Vzz is the tensor's principal value of largest size. A coupling is the size of eQVzz/h, for the isotope's tabulated quadrupole moment Q (Stone, IAEA, INDC(NDS)-0833, 2021). A site's number counts its element's sites in the structure's order.", "Spin–orbit coupling is left out, which can move the gradients at and beside Ta. In our tests it moved some heavy elements' by next to nothing, and Bi's in Bi₂Se₃ by over half."], "caution": "Some of these results are doubtful; see the notes after them.", "values": {"sites": {"Ta": {"Vzz_1e21_V_per_m2": -10.4, "asymmetry": 0.84, "isotope": "181Ta", "quadrupole_coupling_size_MHz": 799, "highest_NQR_line_MHz": 158}, "Zn1": {"Vzz_1e21_V_per_m2": 6.43, "asymmetry": 0.0, "Vzz_axis": "along c", "isotope": "67Zn", "quadrupole_coupling_size_MHz": 19.0, "highest_NQR_line_MHz": 5.69}, "Zn2": {"Vzz_1e21_V_per_m2": -4.63, "asymmetry": 0.61, "Vzz_axis": "at right angles to c", "isotope": "67Zn", "quadrupole_coupling_size_MHz": 13.7, "highest_NQR_line_MHz": 3.86}}}, "structure": {"cell": {"a": 9.084, "c": 3.476}, "sites": [["Ta", "8i", 0.3293, 0, 0], ["Zn", "2a", 0, 0, 0], ["Zn", "8h", 0.3292, 0.3292, 0]], "relaxed_in": "r²SCAN", "starting_structure": "a calculated one from the Open Quantum Materials Database"}, "ground_state": {"method": "r²SCAN", "program": "dft", "energy_above_hull_meV_per_atom": 91, "magnetic_order": "none"}, "notes_on_the_results": {"notes": ["At Ta, a coarser mesh of k-points may change the gradient by up to a quarter, or by 0.04 × 10²¹ V/m² where it is small.", "Where the asymmetry is near 1, Vzz's sign and axis say little."]}, "run_times": {"this_property": ["r²SCAN single point with electric field gradients (9 atoms, 3,000 k-points): 15 s on 16 vCPUs (AMD EPYC).", "r²SCAN single point with electric field gradients (9 atoms, 1,296 k-points): 22 s on 4 vCPUs (AMD EPYC).", "Together these used 5.5 vCPU-minutes."]}}